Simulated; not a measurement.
{"formula": "Bi2MgAlO6", "space_group": "P2_1/c", "property": "magnetic ground state among collinear orders", "method": {"name": "r²SCAN", "program": "dft", "known_error": "On oxides and halides that come out as metals without a U in our tests, it told rightly whether a magnet has a net moment or is an antiferromagnet in 25 of 44, and gave moments to 32 of 38 that have no magnetic order. Its competing phases and elements may have used any of our builds. Put on one zero, their energies agreed within 0.13 meV per atom in nine of ten, but about one magnetic run in fifty ended in another state."}, "notes": ["The moments are spins alone, and a site's is that within a sphere whose radius is about 0.4 of its atom's shortest bond.", "A label such as O1 counts that element's sites, in the structure's order.", "The values with spin–orbit coupling rest on a further run, with no atom moved and the spins started along c. All the others leave it out.", "Without a U, r²SCAN can turn an insulating oxide or halide with moments into a metal.", "r²SCAN can give a metal moments that are too large, or that the real one lacks, and can choose the wrong order."], "caution": "Some of these results are doubtful; see the notes after them.", "structure": {"cell": {"a": 5.333, "b": 5.59, "c": 9.29, "beta": 124.73}, "sites": [["Bi", "4e", 0.2399, 0.053, 0.7489], ["Mg", "2a", 0, 0, 0], ["Al", "2d", 0.5, 0, 0.5], ["O", "4e", 0.1586, 0.1847, 0.455], ["O", "4e", 0.2707, 0.7082, 0.4511], ["O", "4e", 0.3595, 0.033, 0.2602]], "relaxed_in": "r²SCAN", "starting_structure": "a calculated one from the Alexandria database"}, "values": {"magnetic_order": "ferromagnetic", "kind_of_order_is_decided_in_this_method": false, "net_moment_μB_per_formula_unit": 0.58, "magnetisation_T": 0.06, "site_moments_μB": {"O1": 0.08, "O2": 0.08, "O3": 0.08}, "spin_polarisation_at_fermi_level_percent": -13, "with_spin_orbit": {"net_spin_moment_μB_per_formula_unit": 0.5}, "without_it_on_the_same_k_points": {"net_spin_moment_μB_per_formula_unit": 0.53}, "list_of_orders": [{"order": "parallel spins", "energy_meV_per_magnetic_atom": 0}, {"order": "no moments", "energy_meV_per_magnetic_atom": 0.6}]}, "ground_state": {"method": "r²SCAN", "program": "dft", "energy_above_hull_meV_per_atom": 92}, "notes_on_the_results": {"notes": ["By their coarse meshes of k-points, the list's energies can be several meV off.", "The polarisation is averaged over about 0.1 eV, and is negative since it favours the minority spin.", "The magnetic order is undecided, since the lowest states are too close to rank with confidence. One of them has no moments, and the values are for another.", "This is the lowest state found from seven collinear starts. The list's distances and energies, per O, are from rougher runs with fewer k-points, on the structure relaxed from parallel spins. With the two compared states relaxed and with the full k-points, the best other state lies 0.5 meV per O higher.", "It isn't a half-metal: the majority spin has a gap of 3.60 eV, but the Fermi level lies 0.24 eV below it.", "By the formula's charges, its Bi has a partly filled s shell, so in the real crystal those ions may split into two valences, and have no moments. In our tests the lowest forms of BaBiO₃, SrBiO₃ and BiO₂ had two Bi sites and no moments."]}}